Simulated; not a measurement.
{"series": "added HX (4.1 per nm², or 1 for each (1×1) cell of the unreconstructed face), on bare InP(110)", "what_changes": "the halogen X", "about": "These values are gathered from the members' own records, and the series may have further members that aren't given here. A pair of members is compared in the methods that have both. The methods disagree on it if two put it in opposite orders, each by more than any stated margin, and it's otherwise too close to tell if one is within that margin. Signs are counted likewise. A percentage is null where the mean size is within the margin. Agreement between methods doesn't show that they're right.", "quantities": [{"quantity": "the mean energy of HX(g) → HX(surface, split or whole), in eV", "methods_and_checks": ["r²SCAN+rVV10, on the lowest structures that a search on learned potentials and DFT's relaxations found. A mean or a change counts from the starting surface. RPBE, rev-vdW-DF2 and HSE06 are single points on the r²SCAN+rVV10 structures and lattice, and of those only rev-vdW-DF2 has dispersion. The cell keeps the untreated lattice, so a modified layer can be strained. Energies have no zero-point, thermal or spin–orbit terms, and none is a barrier. Against measurements, r²SCAN+rVV10 overbound atoms on metals by a mean 12% of their bonds (28% for halogens), where RPBE erred by 5%, and its shifts of levels were off by 38%. Both missed our marks. No binding energy was checked on a semiconductor."], "members": [{"member": "F", "note": "Back bonds broken in the cell: 2. Added atoms that lie beneath a neighbour: 2. Atoms other than H, N, O, S and halogens that lie over 1.2 Å from the starting places that they best match: 2 P (up to 2.4 Å). Still whole: 0 of the 6 HF.", "r²SCAN+rVV10": -1.21, "RPBE": -0.7, "rev-vdW-DF2": -1.0, "HSE06": -0.9}, {"member": "Cl", "note": "The added atoms lie on the surface, and break none of its back bonds. Still whole: 0 of the 6 HCl.", "r²SCAN+rVV10": -1.72, "RPBE": -1.12, "rev-vdW-DF2": -1.51, "HSE06": -1.47}, {"member": "Br", "note": "The added atoms lie on the surface, and break none of its back bonds. Still whole: 0 of the 6 HBr.", "r²SCAN+rVV10": -1.94, "RPBE": -1.27, "rev-vdW-DF2": -1.72, "HSE06": -1.66}], "agreement": {"margin": 0.03, "all methods": {"on_each_member's_sign": {"agree": 3, "disagree": 0}, "on_each_pair's_order": {"agree": 3, "disagree": 0}}, "RPBE against r²SCAN+rVV10": {"on_each_member's_sign": {"agree": 3, "disagree": 0}, "on_each_pair's_order": {"agree": 3, "disagree": 0}, "mean_difference": 0.593, "mean_absolute_difference_as_percent_of_the_mean_size": 36.6, "mean_absolute_difference_in_changes_between_members_as_percent_of_their_mean_size": 21.9}, "rev-vdW-DF2 against r²SCAN+rVV10": {"on_each_member's_sign": {"agree": 3, "disagree": 0}, "on_each_pair's_order": {"agree": 3, "disagree": 0}, "mean_difference": 0.213, "mean_absolute_difference_as_percent_of_the_mean_size": 13.1, "mean_absolute_difference_in_changes_between_members_as_percent_of_their_mean_size": 1.4}, "HSE06 against r²SCAN+rVV10": {"on_each_member's_sign": {"agree": 3, "disagree": 0}, "on_each_pair's_order": {"agree": 3, "disagree": 0}, "mean_difference": 0.28, "mean_absolute_difference_as_percent_of_the_mean_size": 17.2, "mean_absolute_difference_in_changes_between_members_as_percent_of_their_mean_size": 8.2}}}, {"quantity": "the rise of the vacuum level over the slab's inside, in eV", "methods_and_checks": [{"for": ["F"], "about": "r²SCAN+rVV10, on the lowest structures that a search on learned potentials and DFT's relaxations found. A mean or a change counts from the starting surface. RPBE, rev-vdW-DF2 and HSE06 are single points on the r²SCAN+rVV10 structures and lattice, and of those only rev-vdW-DF2 has dispersion. The cell keeps the untreated lattice, so a modified layer can be strained. Energies have no zero-point, thermal or spin–orbit terms, and none is a barrier. Against measurements, r²SCAN+rVV10 overbound atoms on metals by a mean 12% of their bonds (28% for halogens), where RPBE erred by 5%, and its shifts of levels were off by 38%. Both missed our marks. No binding energy was checked on a semiconductor. A rebuilt layer's shift of levels depends on the structure that its search ended in, which all the methods share. In 76 such layers a second search moved it by a mean 22% (0.24 eV) in r²SCAN+rVV10, and by up to 2 eV, with a change of sign. It moved 78 plain overlayers' shifts by a mean 4%, and seven of those by 0.05 to 0.5 eV."}, {"for": ["Cl", "Br"], "about": "r²SCAN+rVV10, on the lowest structures that a search on learned potentials and DFT's relaxations found. A mean or a change counts from the starting surface. RPBE, rev-vdW-DF2 and HSE06 are single points on the r²SCAN+rVV10 structures and lattice, and of those only rev-vdW-DF2 has dispersion. The cell keeps the untreated lattice, so a modified layer can be strained. Energies have no zero-point, thermal or spin–orbit terms, and none is a barrier. Against measurements, r²SCAN+rVV10 overbound atoms on metals by a mean 12% of their bonds (28% for halogens), where RPBE erred by 5%, and its shifts of levels were off by 38%. Both missed our marks. No binding energy was checked on a semiconductor."}], "members": [{"member": "F", "r²SCAN+rVV10": 0.14, "RPBE": 0.19, "rev-vdW-DF2": 0.18, "HSE06": 0.18}, {"member": "Cl", "r²SCAN+rVV10": 1.18, "RPBE": 1.21, "rev-vdW-DF2": 1.19, "HSE06": 1.26}, {"member": "Br", "r²SCAN+rVV10": 1.07, "RPBE": 1.09, "rev-vdW-DF2": 1.06, "HSE06": 1.15}], "agreement": {"margin": 0.03, "all methods": {"on_each_member's_sign": {"agree": 3, "disagree": 0}, "on_each_pair's_order": {"agree": 3, "disagree": 0}}, "RPBE against r²SCAN+rVV10": {"on_each_member's_sign": {"agree": 3, "disagree": 0}, "on_each_pair's_order": {"agree": 3, "disagree": 0}, "mean_difference": 0.0333, "mean_absolute_difference_as_percent_of_the_mean_size": 4.2, "mean_absolute_difference_in_changes_between_members_as_percent_of_their_mean_size": 2.9}, "rev-vdW-DF2 against r²SCAN+rVV10": {"on_each_member's_sign": {"agree": 3, "disagree": 0}, "on_each_pair's_order": {"agree": 3, "disagree": 0}, "mean_difference": 0.0133, "mean_absolute_difference_as_percent_of_the_mean_size": 2.5, "mean_absolute_difference_in_changes_between_members_as_percent_of_their_mean_size": 4.8}, "HSE06 against r²SCAN+rVV10": {"on_each_member's_sign": {"agree": 3, "disagree": 0}, "on_each_pair's_order": {"agree": 3, "disagree": 0}, "mean_difference": 0.0667, "mean_absolute_difference_as_percent_of_the_mean_size": 8.4, "mean_absolute_difference_in_changes_between_members_as_percent_of_their_mean_size": 3.8}}}, {"quantity": "the energy to take off InX(g), in eV", "methods_and_checks": ["r²SCAN+rVV10. Each value is one local removal from the lowest structure that a search found, with ligands from within 5 Å. What stays behind was only relaxed, so a value is an upper bound, and can jump by several eV between members with the atom that was within reach and how well its hole heals. All the methods share those structures, so their agreement doesn't make such a jump a trend in etching. None has been checked against a measurement. RPBE, rev-vdW-DF2 and HSE06 are single points on the r²SCAN+rVV10 structures and lattice, and of those only rev-vdW-DF2 has dispersion. The cell keeps the untreated lattice, so a modified layer can be strained. Energies have no zero-point, thermal or spin–orbit terms, and none is a barrier."], "members": [{"member": "F", "note": "Bonds cut: 3 In–P and 1 In–F. It had 1 of its 1 ligand already.", "r²SCAN+rVV10": 3.02, "RPBE": 1.56, "rev-vdW-DF2": 2.2, "HSE06": 2.5}, {"member": "Cl", "note": "Bonds cut: 3 In–P. It had 1 of its 1 ligand already.", "r²SCAN+rVV10": 3.54, "RPBE": 1.9, "rev-vdW-DF2": 2.75, "HSE06": 3.02}, {"member": "Br", "note": "Bonds cut: 3 In–P. It had 1 of its 1 ligand already.", "r²SCAN+rVV10": 3.57, "RPBE": 1.85, "rev-vdW-DF2": 2.77, "HSE06": 3.0}], "agreement": {"margin": 0.03, "all methods": {"on_each_member's_sign": {"agree": 3, "disagree": 0}, "on_each_pair's_order": {"agree": 2, "disagree": 0, "too_close_to_tell": 1}}, "RPBE against r²SCAN+rVV10": {"on_each_member's_sign": {"agree": 3, "disagree": 0}, "on_each_pair's_order": {"agree": 2, "disagree": 0, "too_close_to_tell": 1}, "mean_difference": -1.61, "mean_absolute_difference_as_percent_of_the_mean_size": 47.6, "mean_absolute_difference_in_changes_between_members_as_percent_of_their_mean_size": 47.3}, "rev-vdW-DF2 against r²SCAN+rVV10": {"on_each_member's_sign": {"agree": 3, "disagree": 0}, "on_each_pair's_order": {"agree": 2, "disagree": 0, "too_close_to_tell": 1}, "mean_difference": -0.803, "mean_absolute_difference_as_percent_of_the_mean_size": 23.8, "mean_absolute_difference_in_changes_between_members_as_percent_of_their_mean_size": 5.5}, "HSE06 against r²SCAN+rVV10": {"on_each_member's_sign": {"agree": 3, "disagree": 0}, "on_each_pair's_order": {"agree": 2, "disagree": 0, "too_close_to_tell": 1}, "mean_difference": -0.537, "mean_absolute_difference_as_percent_of_the_mean_size": 15.9, "mean_absolute_difference_in_changes_between_members_as_percent_of_their_mean_size": 9.1}}}, {"quantity": "the energy to take off InX₃(g), in eV", "methods_and_checks": ["r²SCAN+rVV10. Each value is one local removal from the lowest structure that a search found, with ligands from within 5 Å. What stays behind was only relaxed, so a value is an upper bound, and can jump by several eV between members with the atom that was within reach and how well its hole heals. All the methods share those structures, so their agreement doesn't make such a jump a trend in etching. None has been checked against a measurement. RPBE, rev-vdW-DF2 and HSE06 are single points on the r²SCAN+rVV10 structures and lattice, and of those only rev-vdW-DF2 has dispersion. The cell keeps the untreated lattice, so a modified layer can be strained. Energies have no zero-point, thermal or spin–orbit terms, and none is a barrier."], "members": [{"member": "F", "note": "Bonds cut: 3 In–P and 5 In–F. It had 1 of its 3 ligands, and took 2 from other atoms.", "r²SCAN+rVV10": 4.59, "RPBE": 2.5, "rev-vdW-DF2": 3.73, "HSE06": 3.68}, {"member": "Cl", "note": "Bonds cut: 3 In–P and 2 In–Cl. It had 1 of its 3 ligands, and took 2 from other atoms.", "r²SCAN+rVV10": 4.39, "RPBE": 2.53, "rev-vdW-DF2": 3.78, "HSE06": 3.6}, {"member": "Br", "note": "Bonds cut: 3 In–P and 2 In–Br. It had 1 of its 3 ligands, and took 2 from other atoms.", "r²SCAN+rVV10": 4.4, "RPBE": 2.33, "rev-vdW-DF2": 3.76, "HSE06": 3.51}], "agreement": {"margin": 0.03, "all methods": {"on_each_member's_sign": {"agree": 3, "disagree": 0}, "on_each_pair's_order": {"agree": 0, "disagree": 1, "too_close_to_tell": 2}}, "RPBE against r²SCAN+rVV10": {"on_each_member's_sign": {"agree": 3, "disagree": 0}, "on_each_pair's_order": {"agree": 1, "disagree": 0, "too_close_to_tell": 2}, "mean_difference": -2.01, "mean_absolute_difference_as_percent_of_the_mean_size": 45.0, "mean_absolute_difference_in_changes_between_members_as_percent_of_their_mean_size": 115.0}, "rev-vdW-DF2 against r²SCAN+rVV10": {"on_each_member's_sign": {"agree": 3, "disagree": 0}, "on_each_pair's_order": {"agree": 0, "disagree": 1, "too_close_to_tell": 2}, "mean_difference": -0.703, "mean_absolute_difference_as_percent_of_the_mean_size": 15.8, "mean_absolute_difference_in_changes_between_members_as_percent_of_their_mean_size": 125.0}, "HSE06 against r²SCAN+rVV10": {"on_each_member's_sign": {"agree": 3, "disagree": 0}, "on_each_pair's_order": {"agree": 2, "disagree": 0, "too_close_to_tell": 1}, "mean_difference": -0.863, "mean_absolute_difference_as_percent_of_the_mean_size": 19.4, "mean_absolute_difference_in_changes_between_members_as_percent_of_their_mean_size": 60.0}}}, {"quantity": "the energy to take off PX₃(g), in eV", "methods_and_checks": ["r²SCAN+rVV10. Each value is one local removal from the lowest structure that a search found, with ligands from within 5 Å. What stays behind was only relaxed, so a value is an upper bound, and can jump by several eV between members with the atom that was within reach and how well its hole heals. All the methods share those structures, so their agreement doesn't make such a jump a trend in etching. None has been checked against a measurement. RPBE, rev-vdW-DF2 and HSE06 are single points on the r²SCAN+rVV10 structures and lattice, and of those only rev-vdW-DF2 has dispersion. The cell keeps the untreated lattice, so a modified layer can be strained. Energies have no zero-point, thermal or spin–orbit terms, and none is a barrier."], "members": [{"member": "F", "note": "Bonds cut: 2 In–P, 1 P–H and 6 In–F. It had none of its 3 ligands, and took 3 from other atoms.", "r²SCAN+rVV10": 2.82, "RPBE": 0.86, "rev-vdW-DF2": 1.79, "HSE06": 1.82}, {"member": "Cl", "note": "Bonds cut: 3 In–P, 1 P–H and 3 In–Cl. It had none of its 3 ligands, and took 3 from other atoms.", "r²SCAN+rVV10": 6.02, "RPBE": 3.82, "rev-vdW-DF2": 4.85, "HSE06": 5.35}, {"member": "Br", "note": "Bonds cut: 3 In–P, 1 P–H and 3 In–Br. It had none of its 3 ligands, and took 3 from other atoms.", "r²SCAN+rVV10": 6.27, "RPBE": 3.72, "rev-vdW-DF2": 4.95, "HSE06": 5.43}], "agreement": {"margin": 0.03, "all methods": {"on_each_member's_sign": {"agree": 3, "disagree": 0}, "on_each_pair's_order": {"agree": 2, "disagree": 1}}, "RPBE against r²SCAN+rVV10": {"on_each_member's_sign": {"agree": 3, "disagree": 0}, "on_each_pair's_order": {"agree": 2, "disagree": 1}, "mean_difference": -2.24, "mean_absolute_difference_as_percent_of_the_mean_size": 44.4, "mean_absolute_difference_in_changes_between_members_as_percent_of_their_mean_size": 17.1}, "rev-vdW-DF2 against r²SCAN+rVV10": {"on_each_member's_sign": {"agree": 3, "disagree": 0}, "on_each_pair's_order": {"agree": 3, "disagree": 0}, "mean_difference": -1.17, "mean_absolute_difference_as_percent_of_the_mean_size": 23.3, "mean_absolute_difference_in_changes_between_members_as_percent_of_their_mean_size": 8.4}, "HSE06 against r²SCAN+rVV10": {"on_each_member's_sign": {"agree": 3, "disagree": 0}, "on_each_pair's_order": {"agree": 3, "disagree": 0}, "mean_difference": -0.837, "mean_absolute_difference_as_percent_of_the_mean_size": 16.6, "mean_absolute_difference_in_changes_between_members_as_percent_of_their_mean_size": 9.6}}}]}